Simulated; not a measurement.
{"formula": "Ca3C3Se", "space_group": "Cmmm", "property": "Bader charges", "method": {"name": "r²SCAN, with Bader's analysis of the density", "program": "our DFT code", "known_error": "In our tests on over 100 crystals, our DFT code's and VASP's mean charges of an element differed by 0.01 e in the median, and by about 0.3 e at most, in perchlorates, where our DFT code's match a calculation with all the electrons."}, "notes": ["Sites are numbered by element in the order of the structure's list, and are given only where an element's atoms differ by 0.05 e or more.", "A Bader charge is not an oxidation state: in a salt it's usually smaller, and in an alloy it also counts how the atoms share the space.", "Our own script averages the atoms' charges, and gives any maximum of the density on a bond between two like atoms of a non-metal or metalloid to those atoms."], "caution": "The crystal's structure or ground state is in some doubt; see the notes after the results.", "structure": {"cell": {"a": 5.548, "b": 10.838, "c": 4.898}, "sites": [["Ca", "2a", 0, 0, 0], ["Ca", "4j", 0, 0.343, 0.5], ["C", "2d", 0, 0, 0.5], ["C", "4j", 0, 0.1222, 0.5], ["Se", "2b", 0.5, 0, 0]], "relaxed_in": "r²SCAN", "starting_structure": "a calculated one from the Open Quantum Materials Database"}, "values": {"mean_charges_e": {"Ca": 1.48, "C": -0.97, "Se": -1.53}, "charges_of_unlike_sites_e": {"C1": -1.14, "C2": -0.89}, "mean_basin_volumes_Å3": {"Ca": 14.6, "C": 20.4, "Se": 42.2}}, "ground_state": {"method": "r²SCAN", "program": "our DFT code", "energy_above_hull_meV_per_atom": 132, "magnetic_order": "none"}, "notes_on_the_results": {"notes": ["The remaining notes are on the crystal's structure and ground state.", "Another structure of this formula, one from OQMD in space group P-6m2, lies 38 meV per atom below the crystal.", "At its size, the gap in r²SCAN is typically 20 to 40% too narrow, by our tests, and can be under half the real one."]}, "run_times": {"this_property": ["Our DFT code, r²SCAN single point with Bader charges (7 atoms, 256 k-points): 16 s on 4 vCPUs (Intel Xeon)."]}}